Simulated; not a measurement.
{"series": "CuI* → Cu* + I* on θ-CuAl₂(001)", "what_changes": "the layer that covers the face", "about": "These values are gathered from the members' own records, and the series may have further members that aren't given here. A pair of members is compared in the methods that have both. The methods disagree on it if two put it in opposite orders, each by more than any stated margin, and it's otherwise too close to tell if one is within that margin. Signs are counted likewise. A percentage is null where the mean size is within the margin. Agreement between methods doesn't show that they're right.", "quantities": [{"quantity": "the top above the free molecule, in eV", "methods_and_checks": ["Plane-wave PAW DFT. rev-vdW-DF2 made the structures and vibrations, from starts that learned potentials proposed, and r²SCAN+rVV10, optB88-vdW and RPBE are single points on those structures. optB88-vdW is close kin to rev-vdW-DF2, so their agreement shows little. RPBE has no dispersion, so it binds large fragments too weakly, to the slab and to each other. A star marks what is adsorbed. Energies are electronic, with no zero-point energy unless they say so. PET-MAD ran with D3 dispersion. A covered cell keeps its whole layer, and no barrier to getting through that is counted. Against 15 barriers of small molecules on Ru, Rh, Ir and NiAl, derived from measurements (three are those of functionals that match molecular beams, one of them RPBE), the mean absolute error was 0.41 eV (46% of the mean size) in rev-vdW-DF2, 0.50 (55%) in r²SCAN+rVV10, 0.35 (39%) in optB88-vdW and 0.16 (18%) in RPBE. On average rev-vdW-DF2 put the 7 from the gas 0.56 eV (77%) too low, the 5 splittings on the surface 0.29 eV (31%) too low and the 3 recombinations 0.28 eV (22%) too high. In rev-vdW-DF2, 29 differences between them of over 0.2 eV (0.87 on average) were 58% off, and 86% had the right sign. So rev-vdW-DF2 missed our pass mark (0.2 eV and 25%, with differences under 50% off and 85% right in sign). RPBE met it. Trends between faces are barely tested. No measured case had a halogen, a precursor or a large ligand, or was on Mo or a silicide. That check is of clean faces. Among spectators only two values were checked, water's binding among O on Ru and CO's barrier to burning among O on Rh (with 0.44 of a layer, against the measured 0.5), and the mean absolute error was 0.18 eV (20% of the mean size) in rev-vdW-DF2, 0.33 (37%) in r²SCAN+rVV10, 0.18 (21%) in optB88-vdW and 0.27 (30%) in RPBE. These are too few for a pass."], "members": [{"member": "none", "rev-vdW-DF2": -2.88, "r²SCAN+rVV10": -3.39, "optB88-vdW": -2.9, "RPBE": -2.13}, {"member": "CH3CH(CH2)CH3*, 5 in the cell, or 3.4 a nm² (CH3CH(CH2)CH3 is isobutyl, C4H9)", "note": "The reactants are still whole on both sides of this saddle, so it only changes how they're bound. Its own record lists doubts.", "rev-vdW-DF2": -3.01, "r²SCAN+rVV10": -3.43, "optB88-vdW": -3.06, "RPBE": -1.81}, {"member": "C2H5*, 9 in the cell, or 6.2 a nm²", "note": "Its own record lists doubts. ", "rev-vdW-DF2": -1.87, "r²SCAN+rVV10": -2.24, "optB88-vdW": -1.86, "RPBE": -0.53}, {"member": "CH3*, 10 in the cell, or 6.8 a nm²", "note": "On the lowest proposed path DFT found no saddle, and its start relaxed straight to the products. Its own record lists doubts. ", "rev-vdW-DF2": -2.71, "r²SCAN+rVV10": -3.22, "optB88-vdW": -2.67, "RPBE": -1.43}, {"member": "I*, 10 in the cell, or 6.8 a nm²", "note": "The saddle's mode hardly changes the reacting Cu–I distance, so it's mainly another motion, such as a turn, a slide or an approach to the slab. Its own record lists doubts.", "rev-vdW-DF2": -1.96, "r²SCAN+rVV10": -2.26, "optB88-vdW": -1.89, "RPBE": -0.83}, {"member": "Al*, 16 in the cell, or 10.9 a nm²", "note": "Its own record lists doubts.", "rev-vdW-DF2": -3.43, "r²SCAN+rVV10": -4.02, "optB88-vdW": -3.37, "RPBE": -2.69}, {"member": "Al*, 23 in the cell, or 15.7 a nm²", "note": "Its own record lists doubts.", "rev-vdW-DF2": -3.41, "r²SCAN+rVV10": -3.91, "optB88-vdW": -3.39, "RPBE": -2.69}, {"member": "H*, 28 in the cell, or 19.2 a nm²", "note": "In DFT a rough band between a minimum of the reactants and one of the products showed no saddle above both, so the top is the highest minimum on it. Its own record lists doubts. ", "rev-vdW-DF2": -2.7, "r²SCAN+rVV10": -3.37, "optB88-vdW": -2.59, "RPBE": -1.72}, {"member": "Cu*, 32 in the cell, or 21.9 a nm²", "note": "Its own record lists doubts. ", "rev-vdW-DF2": -2.88, "r²SCAN+rVV10": -3.84, "optB88-vdW": -2.61, "RPBE": -1.62}], "agreement": {"margin": 0.05, "all methods but RPBE": {"on_each_member's_sign": {"agree": 9, "disagree": 0}, "on_each_pair's_order": {"agree": 27, "disagree": 4, "too_close_to_tell": 5}}, "all methods": {"on_each_member's_sign": {"agree": 9, "disagree": 0}, "on_each_pair's_order": {"agree": 27, "disagree": 6, "too_close_to_tell": 3}}, "r²SCAN+rVV10 against rev-vdW-DF2": {"on_each_member's_sign": {"agree": 9, "disagree": 0}, "on_each_pair's_order": {"agree": 29, "disagree": 1, "too_close_to_tell": 6}, "mean_difference": -0.537, "mean_absolute_difference_as_percent_of_the_mean_size": 19.4, "mean_absolute_difference_in_changes_between_members_as_percent_of_their_mean_size": 34.2}, "optB88-vdW against rev-vdW-DF2": {"on_each_member's_sign": {"agree": 9, "disagree": 0}, "on_each_pair's_order": {"agree": 30, "disagree": 1, "too_close_to_tell": 5}, "mean_difference": 0.0567, "mean_absolute_difference_as_percent_of_the_mean_size": 2.6, "mean_absolute_difference_in_changes_between_members_as_percent_of_their_mean_size": 16.1}, "RPBE against rev-vdW-DF2": {"on_each_member's_sign": {"agree": 9, "disagree": 0}, "on_each_pair's_order": {"agree": 31, "disagree": 2, "too_close_to_tell": 3}, "mean_difference": 1.04, "mean_absolute_difference_as_percent_of_the_mean_size": 37.8, "mean_absolute_difference_in_changes_between_members_as_percent_of_their_mean_size": 46.9}}}]}